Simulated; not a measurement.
{"formula": "Ba4Ga2O7", "space_group": "P2_1/c", "property": "point defect", "of": {"defect": "Mg on Ga's site", "site": ["Ga", "4e", 0.0661, 0.0737, 0.2036]}, "method": {"name": "r²SCAN supercell at one k-point, searched from several starting structures in PBEsol, relaxed in VASP, given its energies by single points in our DFT code, corrected for its size, and set against HSE06's band edges", "program": "VASP 6.6.1 for the supercells' structures, with our DFT code for their energies, our DFT code for the band edges and the permittivity, and pydefect 0.10.1 for the correction", "known_error": "Twenty-four acceptors' levels were 0.26 eV from measured ones on average, and mostly too deep; formation energies were 0.5 eV off for Schottky and Frenkel pairs, nearly all in halides, and a like calculation of neutral oxygen vacancies was 0.8 eV off. All those tests but the oxygen vacancies' had VASP's energies for the supercells, and not our DFT code's. The cells weren't relaxed again in our DFT code, which would usually change the energies only slightly. A capture's relaxation and emission peak are more sensitive to that."}, "notes": ["This Mg has no valence electron left to give once the defect's charge is −1, so at +1 the further holes are on the host's atoms. Only the nearest neighbours are listed, so longer bonds may be left out. HSE06 often makes so wide a gap too narrow, by a few tenths of an eV or, in the widest, by over 2 eV, so levels may lie further from one edge or both than is given, and one just inside the true gap may be missed. The edges' error also passes into the formation energies of charged states, and of those with a shallow or localised carrier.", "The remaining notes are on the crystal's structure and ground state.", "The gap in r²SCAN is typically 20 to 30% too narrow, by our tests."], "caution": "Some of these results are doubtful; see the notes after them.", "structure": {"cell": {"a": 17.72, "b": 10.683, "c": 7.293, "beta": 98.77}, "sites": [["Ba", "4e", 0.0773, 0.0841, 0.6754], ["Ba", "4e", 0.0964, 0.7144, 0.5066], ["Ba", "4e", 0.2452, 0.2142, 0.9566], ["Ba", "4e", 0.2503, 0.5452, 0.7945], ["Ba", "4e", 0.4043, 0.7365, 0.5486], ["Ba", "4e", 0.4194, 0.1044, 0.6696], ["Ga", "4e", 0.0661, 0.0737, 0.2036], ["Ga", "4e", 0.2652, 0.5599, 0.299], ["Ga", "4e", 0.4106, 0.071, 0.187], ["O", "2a", 0, 0, 0], ["O", "4e", 0.0064, 0.6559, 0.1816], ["O", "4e", 0.1001, 0.5682, 0.8381], ["O", "4e", 0.1418, 0.1848, 0.1793], ["O", "4e", 0.1827, 0.5344, 0.4186], ["O", "4e", 0.2609, 0.0613, 0.6176], ["O", "4e", 0.2842, 0.7196, 0.2319], ["O", "4e", 0.3445, 0.1773, 0.2837], ["O", "4e", 0.3524, 0.0023, 0.9682], ["O", "4e", 0.4254, 0.5638, 0.8481], ["O", "4e", 0.4946, 0.1603, 0.1497]], "relaxed_in": "r²SCAN", "starting_structure": "a measured one from the Crystallography Open Database"}, "values": {"host_band_gap_eV": 5.04, "stable_charges": [1, -1], "transition_levels": [{"charges": "+1/-1", "above_valence_band_eV": 1.38, "below_conduction_band_eV": 3.66}], "formation_energy_with_fermi_level_at_valence_band_top_eV": {"+1": -0.35, "0": 1.22, "-1": 2.41}, "formation_energy_with_fermi_level_in_mid_gap_eV": -0.11, "growth_for_these_energies": {"favours_the_defect": "most", "chemical_potentials_from_elements_at_0_K_eV": {"Mg": -4.85, "Ga": -4.59}, "in_equilibrium_with": ["O₂ gas at 1000 K and 1 bar", "solid BaO from the Materials Project", "solid MgO from the Materials Project"]}, "capture_of_a_carrier": {"charge_before": 0, "captures": "electron", "zero_phonon_line_eV": 3.85, "relaxation_energy_eV": 1.39, "mean_phonon_energy_meV": 45, "huang_rhys_factor": 30.9, "classical_barrier_to_nonradiative_capture_eV": 1.09, "emission_peak_if_radiative_eV": 2.46, "emission_width_at_300_K_eV": 0.7}}, "ground_state": {"method": "r²SCAN", "program": "our DFT code", "energy_above_hull_meV_per_atom": 0, "magnetic_order": "none"}, "notes_on_the_results": {"notes": ["Charges from +1 to −1 were calculated, in a supercell of 156 atoms whose images lie 12.9 Å apart. There, at one mean-value k-point, away from Γ, VASP relaxed 13 defect structures with PBEsol, and then, with r²SCAN, the best at each charge that the defect held. A relaxation stops, often at its first step in the second functional, once it is predicted to gain under 4 meV more in the first or 8 meV in the second, and that gain is counted. One that runs out of steps may have up to 50 meV left. The size correction (after Kumagai and Oba) uses a static permittivity taken as 22 to 23 by axis. In our DFT code's perturbation theory with r²SCAN a polar vibration is too near zero in frequency to fix the permittivity, and that vibration is taken as real and very soft. Of three sites it is on the one that is lowest at a charge of −1, by 0.24 and 0.29 eV in PBEsol. Its other charges were started only there, and on another site its levels may differ.", "Aligned by the mean electrostatic potential, HSE06's valence-band top lies 0.75 eV below r²SCAN's, and its conduction-band bottom 0.23 eV above r²SCAN's, whose gap is 4.07 eV with the supercell's settings. Unless it is said below, a deep level stays put while those edges move, so its depth changes by that edge's shift.", "The formation energies and levels are from single points in our DFT code with r²SCAN, at the same k-point, on the structures that VASP relaxed: the perfect cell's and the defect's at charges of +1, 0 and −1. The elements' energies are our DFT code's too, as the chemical potentials are. The structures, the spins, the orbitals that decide which states count and the relaxation that follows a capture are VASP's. So are r²SCAN's own gap and band edges above, and the energy by which the perfect crystal traps a carrier, which therefore compares only roughly with the energies here.", "The level (+1/−1) takes more than one electron at once (negative U), and there the charge 0 lies 0.19 eV higher.", "At a charge of −1, it has 4 O at 1.92 to 1.98 Å, where Ga had 4 O at 1.82 to 1.91 Å. At a charge of +1, it has 5 O at 1.91 to 2.18 Å, where Ga had 4 O at 1.82 to 1.91 Å, and lies 0.8 Å off the site, and one O atom has moved 1.0 Å off its site, and two O have formed a bond of 1.52 Å.", "At a charge of 0 the defect can capture an electron from the conduction-band bottom, which frees 3.85 eV. The atoms then move, by 6.1 amu^½ Å in mass-weighted distance, and give 1.39 eV to phonons, so the emission peaks at 2.46 eV. Of that relaxation, 0.29 eV is the correction for the cell's size, mostly for the ions' polarisation beyond it. The motion and its forces are only those within the cell. By the forces that set off that motion, the phonons' mean energy is 45 meV, and so the Huang–Rhys factor is 31. That makes the band 0.59 eV wide at half its height in the cold, and 0.70 eV at 300 K. The two states' parabolas cross 1.1 eV up, which is the classical barrier to capture without light. Any error in HSE06's gap passes into these energies. This capture is at the level (0/−1), 1.19 eV above the valence-band top and 3.85 eV below the conduction-band bottom. That isn't among the levels above, since the state at a charge of 0 misses being stable by 0.19 eV where it comes nearest. In that state, with one unpaired electron and 91% of the atoms' spin on two O, it has 4 O at 1.91 to 1.99 Å, where Ga had 4 O at 1.82 to 1.91 Å, and lies 0.3 Å off the site. Stiff modes rule the phonons' mean energy, so the Huang–Rhys factor is a lower bound. The electron is taken from its band's edge, though by this method it first traps itself in this crystal, by 0.53 eV, which would lower the zero-phonon line by as much. In our tests in GaN, this method's emission peaks were 0.15 to 0.9 eV too low.", "O₂ is taken as no richer than at 1000 K and 1 bar, and all else is at 0 K. With the Fermi level less than 0.35 eV above the valence-band top, or less than 2.63 eV below the conduction-band bottom, its energy is below zero, so it would form until it had pushed the Fermi level back."]}, "run_times": {"this_property": ["Our DFT code, r²SCAN single point, 4 runs: from 63 s (78 atoms, 12 k-points) to 5.0 min (156 atoms, 1 k-point, charged cell) on 4 vCPUs (Intel Xeon), summing to 12 min.", "Our DFT code, r²SCAN single point (156 atoms, 1 k-point, spin-polarised): 8.5 min on 16 vCPUs (Intel Xeon).", "Our DFT code, HSE06 single point with band energies (78 atoms, 4 k-points, bands at 1 k-point): 11 min on 32 vCPUs (AMD EPYC).", "Our DFT code, r²SCAN single point with band energies (78 atoms, 16 k-points, bands at 4 k-points): 1.9 min on 16 vCPUs (Intel Xeon).", "Our DFT code, r²SCAN DFPT Γ-point phonons, permittivity and Born charges with their ground state (78 atoms, 12 k-points, further k-points of its own for the field's response): 18 min on 16 vCPUs (AMD EPYC).", "pydefect, finite-size charge corrections, 14 runs: 2 to 3 s each on 4 vCPUs, summing to 34 s.", "Its runs, timed or not, include those on the perfect crystal, and any on an element, but not those behind its hull of competing phases."]}}